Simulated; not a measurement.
{"formula": "La3Ga5Al6", "space_group": "Pmmn", "property": "Bader charges", "method": {"name": "r²SCAN, with Bader's analysis of the density", "program": "our DFT code", "known_error": "In our tests on over 100 crystals, our DFT code's and VASP's mean charges of an element differed by 0.01 e in the median, and by about 0.3 e at most, in perchlorates, where our DFT code's match a calculation with all the electrons."}, "notes": ["Sites are numbered by element in the order of the structure's list, and are given only where an element's atoms differ by 0.05 e or more.", "A Bader charge is not an oxidation state: in a salt it's usually smaller, and in an alloy it also counts how the atoms share the space.", "Our own script averages the atoms' charges, and gives any maximum of the density on a bond between two like atoms of a non-metal or metalloid to those atoms.", "Electrons between the atoms, as in an electride, count as an atom's unless the density has a maximum there."], "caution": "The crystal's structure or ground state is in some doubt; see the notes after the results.", "values": {"mean_charges_e": {"La": 1.35, "Ga": -1.64, "Al": 0.69}, "charges_of_unlike_sites_e": {"Ga1": -1.46, "Ga2": -1.37, "Ga3": -2.0, "Al1": 0.14, "Al2": 0.74, "Al3": 0.89, "Al4": 0.74}, "mean_basin_volumes_Å3": {"La": 23.3, "Ga": 27.1, "Al": 14.8}}, "structure": {"origin_choice": 2, "cell": {"a": 4.271, "b": 12.876, "c": 10.693}, "sites": [["La", "2a", 0.25, 0.25, 0.2436], ["La", "4e", 0.25, 0.5857, 0.2495], ["Ga", "2a", 0.25, 0.25, 0.6486], ["Ga", "4e", 0.25, 0.1116, 0.982], ["Ga", "4e", 0.25, 0.5812, 0.6435], ["Al", "2b", 0.25, 0.75, 0.0176], ["Al", "2b", 0.25, 0.75, 0.5036], ["Al", "4e", 0.25, 0.0859, 0.4988], ["Al", "4e", 0.25, 0.5755, 0.8844]], "relaxed_in": "r²SCAN", "starting_structure": "a calculated one from the Alexandria database"}, "ground_state": {"method": "r²SCAN", "program": "our DFT code", "energy_above_hull_meV_per_atom": 36, "magnetic_order": "none"}, "notes_on_the_results": {"notes": ["The remaining notes are on the crystal's structure and ground state.", "The crystal's relaxation moved far from the starting structure."]}, "run_times": {"this_property": ["Our DFT code, r²SCAN single point with Bader charges (28 atoms, 162 k-points): 45 s on 16 vCPUs (Intel Xeon)."]}}